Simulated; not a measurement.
{"material": "amorphous SiO₂/largely crystalline HfO₂ with an oxide layer of 50% Dy and 50% Li", "family": "dipole layers between amorphous silica and largely crystalline hafnia", "design": {"dopant": "Li", "codopant": "Dy", "share": 50}, "added_cations_1e14_per_cm2": {"Dy": 3.63, "Li": 3.63}, "method": "Learned potentials made this structure. NEP89 quenched the two films, and PET-MAD relaxed them, and then, with every mass set to 25 u, melted the middle of the stack at 5000 K, held it at 3200 K for 4.5 ps, cooled it to 1400 K in 9 ps and then to 100 K, and relaxed it. r²SCAN in our DFT code at 500 eV (PAW, Γ point, dipole correction) then relaxed it for up to 12 steps, towards 0.12 eV/Å. Atoms tagged 0 stayed where the potentials put them, and those tagged 2 moved as one body. The undoped stacks' and crystalline oxides' values were calculated beforehand in our DFT code, with the same PAW files. A threshold shift is the vacuum step of a blank, which is the same stack with a layer of HfO₂, less this stack's. The learned potential is poor for open 4f shells, so it melted Y in place of Dy, and only the DFT relaxation tells the two apart. There Dy is trivalent, with its 4f electrons held in the core, so their levels are left out of the gap.", "check_against_measurements": "This method missed its check: for six elements, differences between mean shifts were 0.32 V off, where 0.25 was allowed and predicting no change gives 0.44. That supports a large change's direction, and not its size. The other quantities are unchecked. Measured with Dy alone, in other stacks: about −0.25 V from a 1 nm cap, of which an unknown share reached the interface (Van Elshocht et al., Journal of Vacuum Science and Technology B 27, 209, 2009). No measured shift was compared for Li.", "limits": "There is no silicon channel, gate metal or fixed charge, and the layer was put at the interface by hand. The potentials have no explicit long-range electrostatics. PET-MAD's energies favour large dipoles more than r²SCAN's do, so it probably exaggerates differences between layers. The slab's free faces can set its gap. The melt's height is fixed by an assumed volume for each oxide, which the added thickness mostly repeats.", "note": "This is one small glass. Its step scatters from glass to glass by 0.6 to 1.2 V, depending on the layer, so only the mean of many is a prediction. A state's shares are as our DFT code divides it among the atoms, and another division would give other shares.", "caution": "Some of these results are doubtful; see the notes after them.", "zero_of_the_shifts": "The blank only adds HfO₂ to HfO₂, which should shift nothing, yet its vacuum step lies 0.26 ± 0.05 V from that of the stack with no layer, for an unknown cause. So the zero of these shifts is unsure by about that much, and those from the blank were mostly more negative than the measured ones.", "threshold_shift_of_all_cells_V": {"mean": -0.614, "standard_error": 0.071, "cells": 128, "mean_from_the_stack_with_no_layer": -0.349}, "r2SCAN": {"vacuum_step_hafnia_less_silica_eV": -1.529, "slab_gap_eV": 3.758, "highest_filled_state_shares": {"O": 0.94, "Si": 0.01, "Hf": 0.02, "Dy": 0.03, "Li": 0.0}, "lowest_empty_state_shares": {"O": 0.39, "Si": 0.0, "Hf": 0.61, "Dy": 0.0, "Li": 0.0}, "threshold_shift_V": -0.059, "largest_force_left_eV_per_angstrom": 0.106, "dopants": {"Dy": {"effective_coordination_number": 4.9, "oxygen_bond_angstrom": 2.233, "share_of_its_oxygens_on_Si": 0.56, "share_of_its_oxygens_on_Hf": 0.44}, "Li": {"effective_coordination_number": 3.2, "oxygen_bond_angstrom": 1.986, "share_of_its_oxygens_on_Si": 0.62, "share_of_its_oxygens_on_Hf": 0.38}}, "Si_O_Si_bridges": 43, "oxygens_on_one_Si": 10, "O_O_bonds": 0}, "structure_from_the_learned_potentials": {"cell_angstrom": [10.5, 10.5, 28.0], "elements": "O Si O O Si O O O O O O O Si Si O O Si Si O O Si O O O O O O Si Si O Si Si O Si Si Si O Si O O O Si Si O O O O O Si Si O O Si Si O O O O O O Si O O O O Si O O O O Si O O O O Hf O O Hf O O O O O O O Hf O O O O O O Hf O O O O Hf O O O Hf Hf O O Hf Hf O O O O O O O O Hf O Hf O Hf Hf O Hf O Hf O Hf O Hf Hf O Hf O O Hf O Hf Hf O O Hf O Hf Dy Dy Dy O O Li O Li O Li Li O O O O Dy", "tags": "1110101000100111000001001001111110110001010111110001001000010100101100101222221122111122212121221122121111222111111212221222212121112121222112111111111111111111", "positions_angstrom": [[2.675, 5.219, 10.079], [1.217, 10.12, 15.134], [0.964, 3.157, 11.711], [10.174, 3.996, 5.152], [5.483, 2.73, 11.232], [6.128, 1.006, 5.63], [5.663, 1.486, 10.151], [4.032, 7.667, 8.254], [0.287, 7.834, 7.468], [8.171, 8.088, 7.818], [4.089, 9.347, 13.096], [9.475, 1.37, 5.544], [5.433, 10.312, 6.524], [3.354, 3.919, 9.448], [9.644, 9.154, 9.776], [0.128, 1.247, 9.974], [9.619, 8.668, 8.218], [2.504, 10.096, 6.786], [2.319, 4.42, 5.531], [2.261, 8.677, 5.984], [0.765, 8.012, 5.924], [7.028, 6.886, 9.941], [1.303, 0.606, 6.413], [10.314, 9.224, 5.313], [9.04, 0.151, 11.808], [5.412, 8.695, 6.207], [7.575, 3.194, 5.454], [2.16, 6.449, 10.943], [4.314, 8.32, 11.896], [4.772, 3.834, 10.259], [7.184, 7.082, 11.55], [1.422, 1.869, 10.756], [10.247, 4.276, 9.748], [4.936, 7.294, 6.949], [7.683, 4.324, 12.732], [0.056, 4.442, 11.329], [6.409, 2.52, 7.756], [6.594, 1.3, 8.818], [6.242, 6.45, 7.396], [2.462, 2.582, 9.651], [8.523, 5.543, 8.376], [9.332, 0.27, 10.249], [10.264, 0.127, 6.197], [8.072, 0.974, 9.406], [0.818, 5.873, 11.647], [3.315, 7.011, 11.972], [6.878, 5.738, 12.469], [5.881, 7.974, 11.953], [9.132, 2.937, 5.861], [0.816, 5.0, 5.784], [6.099, 10.469, 8.007], [1.922, 7.686, 9.903], [6.217, 2.586, 6.131], [9.75, 4.507, 8.25], [1.05, 9.157, 13.872], [9.269, 3.171, 7.465], [0.504, 5.069, 7.382], [4.152, 6.164, 6.073], [0.719, 6.55, 5.22], [4.01, 9.109, 10.475], [3.755, 4.588, 6.304], [7.703, 4.263, 14.344], [2.544, 9.824, 8.378], [3.454, 4.271, 7.867], [10.318, 0.488, 15.297], [7.463, 6.754, 8.389], [4.59, 2.166, 12.43], [9.196, 4.445, 12.177], [3.888, 0.28, 6.384], [4.923, 3.544, 5.805], [3.102, 8.57, 9.228], [9.679, 10.195, 7.66], [3.734, 0.683, 19.173], [2.619, 2.431, 20.828], [10.393, 2.423, 21.022], [4.023, 7.672, 21.318], [2.651, 0.674, 22.779], [7.903, 0.674, 22.779], [10.263, 4.192, 17.595], [1.239, 7.761, 18.684], [10.387, 5.919, 21.027], [7.897, 4.173, 22.793], [1.116, 4.198, 19.076], [6.088, 5.573, 17.745], [0.858, 5.808, 17.118], [8.793, 5.874, 17.066], [9.27, 4.17, 21.318], [2.647, 4.171, 22.788], [0.212, 0.668, 22.837], [2.204, 0.786, 11.588], [2.61, 5.917, 20.831], [6.524, 7.726, 18.978], [7.86, 5.917, 20.832], [7.723, 6.06, 18.765], [7.87, 2.433, 20.832], [10.394, 9.417, 21.019], [3.735, 7.649, 19.193], [3.603, 6.047, 17.151], [1.361, 2.422, 22.41], [7.9, 7.67, 22.783], [8.77, 4.174, 19.131], [5.458, 7.677, 22.848], [5.076, 7.601, 17.544], [10.214, 0.765, 17.284], [4.396, 4.138, 15.293], [6.204, 2.78, 17.517], [4.023, 4.174, 21.317], [6.612, 2.425, 22.415], [5.14, 9.422, 21.026], [1.187, 9.372, 16.663], [9.028, 0.742, 19.136], [6.302, 9.403, 17.114], [9.672, 7.529, 15.234], [3.684, 4.15, 19.085], [9.13, 9.462, 17.305], [0.208, 7.671, 22.843], [4.699, 4.16, 17.23], [5.463, 0.674, 22.84], [9.275, 7.668, 21.315], [5.456, 4.173, 22.846], [7.674, 9.42, 18.672], [4.029, 0.675, 21.314], [2.648, 7.67, 22.785], [6.607, 5.922, 22.418], [5.144, 2.426, 21.025], [7.702, 2.301, 18.755], [5.136, 5.925, 21.032], [2.417, 9.406, 18.614], [2.618, 9.421, 20.83], [2.282, 5.982, 18.687], [10.224, 7.652, 17.092], [5.524, 7.248, 15.565], [1.36, 9.418, 22.41], [7.49, 8.776, 14.333], [7.87, 9.421, 20.83], [2.315, 2.394, 18.696], [0.206, 4.169, 22.844], [9.28, 0.67, 21.312], [6.61, 9.422, 22.412], [6.511, 0.646, 18.927], [5.392, 0.953, 15.485], [1.356, 5.917, 22.414], [9.052, 7.622, 19.085], [5.054, 0.681, 17.483], [5.586, 9.353, 14.768], [9.39, 9.172, 13.326], [7.722, 6.642, 14.859], [8.575, 7.567, 12.118], [6.907, 3.221, 11.832], [7.536, 2.92, 15.649], [8.885, 2.441, 17.101], [4.102, 5.994, 15.128], [2.484, 0.577, 14.904], [3.978, 0.577, 11.154], [2.353, 10.135, 12.957], [1.225, 0.589, 18.696], [3.637, 2.288, 17.162], [3.873, 9.389, 17.211], [0.898, 2.579, 17.154], [3.87, 2.16, 14.492]]}, "structure_after_r2SCAN": {"cell_angstrom": [10.5, 10.5, 28.0], "elements": "O Si O O Si O O O O O O O Si Si O O Si Si O O Si O O O O O O Si Si O Si Si O Si Si Si O Si O O O Si Si O O O O O Si Si O O Si Si O O O O O O Si O O O O Si O O O O Si O O O O Hf O O Hf O O O O O O O Hf O O O O O O Hf O O O O Hf O O O Hf Hf O O Hf Hf O O O O O O O O Hf O Hf O Hf Hf O Hf O Hf O Hf O Hf Hf O Hf O O Hf O Hf Hf O O Hf O Hf Dy Dy Dy O O Li O Li O Li Li O O O O Dy", "tags": "1110101000100111000001001001111110110001010111110001001000010100101100101222221122111122212121221122121111222111111212221222212121112121222112111111111111111111", "positions_angstrom": [[2.645, 5.215, 10.118], [0.748, 10.107, 14.981], [0.848, 3.247, 11.791], [10.174, 3.996, 5.152], [5.455, 2.698, 11.168], [6.128, 1.006, 5.63], [5.634, 1.441, 10.122], [4.032, 7.667, 8.254], [0.287, 7.834, 7.468], [8.171, 8.088, 7.818], [3.813, 9.448, 12.944], [9.475, 1.37, 5.544], [5.433, 10.312, 6.524], [3.324, 3.93, 9.445], [9.635, 9.164, 9.78], [0.156, 1.207, 10.078], [9.619, 8.668, 8.218], [2.504, 10.096, 6.786], [2.319, 4.42, 5.531], [2.261, 8.677, 5.984], [0.765, 8.012, 5.924], [6.913, 6.917, 9.889], [1.303, 0.606, 6.413], [10.314, 9.224, 5.313], [8.836, 0.204, 11.743], [5.412, 8.695, 6.207], [7.575, 3.194, 5.454], [2.038, 6.451, 10.9], [4.118, 8.324, 11.864], [4.761, 3.822, 10.207], [6.947, 7.024, 11.491], [1.366, 1.967, 10.858], [10.197, 4.239, 9.758], [4.936, 7.294, 6.949], [7.525, 4.299, 12.66], [-0.084, 4.493, 11.34], [6.409, 2.52, 7.756], [6.594, 1.3, 8.818], [6.242, 6.45, 7.396], [2.401, 2.619, 9.724], [8.523, 5.543, 8.376], [9.293, 0.284, 10.23], [10.264, 0.127, 6.197], [8.099, 1.022, 9.338], [0.673, 5.928, 11.583], [3.11, 7.036, 11.997], [6.616, 5.628, 12.295], [5.653, 7.896, 11.949], [9.132, 2.937, 5.861], [0.816, 5.0, 5.784], [6.099, 10.469, 8.007], [1.85, 7.655, 9.82], [6.217, 2.586, 6.131], [9.75, 4.507, 8.25], [0.696, 9.127, 13.722], [9.269, 3.171, 7.465], [0.504, 5.069, 7.382], [4.152, 6.164, 6.073], [0.719, 6.55, 5.22], [3.898, 9.104, 10.442], [3.755, 4.588, 6.304], [7.413, 4.267, 14.257], [2.544, 9.824, 8.378], [3.454, 4.271, 7.867], [9.81, 0.441, 15.014], [7.463, 6.754, 8.389], [4.556, 2.165, 12.36], [9.055, 4.518, 12.175], [3.888, 0.28, 6.384], [4.923, 3.544, 5.805], [3.052, 8.538, 9.181], [9.679, 10.195, 7.66], [2.93, 0.8, 18.874], [1.796, 2.53, 20.52], [9.571, 2.522, 20.715], [3.201, 7.772, 21.01], [1.829, 0.774, 22.471], [7.08, 0.774, 22.471], [9.491, 4.287, 17.27], [0.479, 7.82, 18.491], [9.564, 6.019, 20.719], [7.074, 4.273, 22.486], [0.308, 4.266, 18.768], [5.296, 5.658, 17.492], [0.111, 5.89, 16.855], [8.027, 6.036, 16.763], [8.448, 4.269, 21.01], [1.825, 4.271, 22.481], [-0.61, 0.767, 22.53], [2.174, 1.052, 11.878], [1.788, 6.016, 20.523], [5.762, 7.842, 18.649], [7.038, 6.017, 20.525], [6.937, 6.164, 18.456], [7.047, 2.533, 20.525], [9.571, 9.517, 20.711], [2.972, 7.712, 18.884], [2.855, 6.151, 16.793], [0.538, 2.522, 22.102], [7.077, 7.77, 22.476], [7.989, 4.272, 18.804], [4.636, 7.777, 22.54], [4.332, 7.681, 17.215], [9.458, 0.876, 16.952], [3.749, 4.193, 14.926], [5.426, 2.927, 17.268], [3.201, 4.273, 21.01], [5.789, 2.525, 22.107], [4.317, 9.521, 20.718], [0.57, 9.322, 16.456], [8.247, 0.827, 18.845], [5.591, 9.548, 16.837], [9.18, 7.571, 15.006], [2.881, 4.273, 18.767], [8.42, 9.558, 17.006], [-0.614, 7.77, 22.535], [3.917, 4.265, 16.882], [4.64, 0.773, 22.533], [8.452, 7.768, 21.007], [4.634, 4.273, 22.539], [6.938, 9.536, 18.373], [3.206, 0.775, 21.006], [1.825, 7.77, 22.478], [5.784, 6.022, 22.11], [4.322, 2.526, 20.717], [6.925, 2.397, 18.449], [4.314, 6.025, 20.724], [1.673, 9.476, 18.333], [1.795, 9.52, 20.522], [1.543, 6.052, 18.376], [9.538, 7.75, 16.897], [4.969, 7.364, 15.277], [0.537, 9.517, 22.102], [7.1, 8.916, 14.2], [7.047, 9.52, 20.523], [1.529, 2.494, 18.374], [-0.617, 4.269, 22.536], [8.458, 0.769, 21.005], [5.787, 9.522, 22.104], [5.726, 0.756, 18.634], [4.791, 1.154, 15.247], [0.533, 6.017, 22.106], [8.267, 7.738, 18.812], [4.277, 0.808, 17.196], [5.226, 9.539, 14.622], [9.029, 9.215, 13.256], [7.234, 6.732, 14.605], [8.289, 7.49, 12.171], [6.908, 3.138, 11.723], [6.65, 2.912, 15.385], [8.098, 2.465, 16.784], [3.541, 6.092, 14.674], [2.01, 0.572, 14.848], [3.905, 0.552, 11.298], [2.032, 10.058, 12.895], [0.449, 0.677, 18.345], [2.871, 2.423, 16.867], [3.178, 9.481, 16.981], [0.121, 2.687, 16.819], [3.235, 2.195, 14.075]]}, "notes_on_the_results": {"known_limit": "Where our DFT code holds a lanthanide's 4f shell in the core, it uses pslibrary's PAW files with an added f projector. That projector was set by agreement with VASP, so a repeat in VASP isn't wholly independent. "}, "run_times": ["melt and quench of 2 cells with the learned potential PET-MAD, 64 runs (160 atoms): 2,082 to 7,195 s each on 4 vCPUs (AMD EPYC, Intel Xeon).", "r²SCAN relaxation in our DFT code, 128 runs (160 atoms): 103 to 866 s each on 16 vCPUs (AMD EPYC, Intel Xeon).", "HSE06 single point in our DFT code, 4 runs (160 atoms): 633 to 886 s each on 16 vCPUs (AMD EPYC, Intel Xeon)."]}